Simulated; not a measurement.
{"formula": "Mn(SeO3)2", "space_group": "P2_1/c", "property": "effective masses", "method": {"name": "r²SCAN+U without spin–orbit coupling or phonons, as the bare bands' conductivity masses, averaged over each edge's carriers at 300 K", "program": "The DFT code and BoltzTraP2 26.3.1"}, "notes": ["A carrier's mass is the harmonic mean over directions.", "The distance to the next band is the least at one k-point, among the states within 0.1 eV of the edge.", "A density-of-states mass is that of one band with both spins which would hold as many carriers.", "The moments are held in their order, which a real crystal may have lost at 300 K. Another order, even of nearly the same energy, can halve or double a heavy mass.", "These masses can depend strongly on the U, and with the same U two codes differed by a quarter in one of our tests. Real carriers in such a crystal may hop as small polarons, which are left out.", "Coordinates of k are in the reciprocal axes of the conventional cell.", "The remaining notes are on the crystal's structure and ground state.", "In our tests on oxides, the gap in r²SCAN with a U missed measured ones by 0.5 eV on average, and was about as often too wide as too narrow.", "r²SCAN+U can choose the wrong magnetic order, or give one to a crystal that really has none."], "caution": "Some of these results are doubtful; see the notes after them.", "values": {"electron_mass_mₑ": 1.4, "electron_masses_by_direction_mₑ": {"at 11° from c": 1.2, "along b": 1.5, "at 11° from the normal to the bc plane": 1.6}, "electron_density_of_states_mass_mₑ": 2.4, "effective_density_of_conduction_states_at_300_K_per_cm3": 9.5e+19, "conduction_bottom_at": "zone-boundary point k = (0.5, 0.5, −0.5)", "distance_to_the_next_conduction_band_of_its_spin_eV": 0.0, "distance_to_the_conduction_bottom_of_the_other_spin_eV": 0.89, "hole_mass_mₑ": 3.4, "hole_masses_by_direction_mₑ": {"at 5° from the normal to the bc plane": 2.1, "along b": 4.7, "at 5° from c": 4.9}, "hole_density_of_states_mass_mₑ": 3.3, "effective_density_of_valence_states_at_300_K_per_cm3": 1.5e+20, "valence_top_at": "near k = (0, 0.42, 0)", "distance_to_the_next_valence_band_of_its_spin_eV": 0.0, "distance_to_the_valence_top_of_the_other_spin_eV": 0.24}, "structure": {"cell": {"a": 5.076, "b": 6.805, "c": 8.816, "beta": 124.25}, "sites": [["Mn", "2a", 0, 0, 0], ["Se", "4e", 0.3132, 0.1735, 0.7993], ["O", "4e", 0.1948, 0.086, 0.2452], ["O", "4e", 0.2863, 0.7175, 0.5857], ["O", "4e", 0.2923, 0.1605, 0.9882]], "relaxed_in": "r²SCAN+U (U = 1.7 eV on Mn)", "starting_structure": "a calculated one from the Materials Project"}, "ground_state": {"method": "r²SCAN+U", "program": "dft", "energy_above_hull_meV_per_atom": 0, "magnetic_order": "ferromagnetic"}, "notes_on_the_results": {"notes": ["Two bands of one spin meet at the conduction bottom.", "HSE06 puts the conduction bottom at Γ, so the electrons' masses may differ from these."], "on_the_method": {"known_error": "We have no test on magnets or on bands as narrow as its holes', whose masses depend strongly on the functional and the U, and whose real carriers often hop as small polarons."}}, "run_times": {"this_property": ["r²SCAN+U single point with band energies, 7 runs (18 atoms, 192 k-points, spin-polarised): from 17 s (bands at 1 k-point) to 88 s (bands at 258 k-points) on 16 vCPUs, summing to 5.1 min.", "BoltzTraP2, band interpolation and Boltzmann transport (18 atoms, 10 bands, 720 irreducible k-points): 42 s on 4 vCPUs (AMD EPYC).", "Together these used 85 vCPU-minutes."]}}